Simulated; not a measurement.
{"formula": "FeCuAl2", "space_group": "P4/mmm", "property": "magnetocrystalline anisotropy and orbital moments", "method": {"name": "r²SCAN with spin–orbit coupling, in the projected form, by second variation, summed by tetrahedra", "program": "dft", "known_error": "On 20 ferromagnetic metals in our tests, given their measured structures and orders, it had the measured easy direction for 16 and the anisotropy constant within a factor of two for 10, but another order can reverse its sign. r²SCAN has no unique form for spins that can tilt. On 60 random magnets with small cells, in the DFT code but with smearing, older PAW data and coarser k-meshes, the spin–orbit part in its multicollinear form, which we trust less, differed from the projected form's by a median of 21%, and had the other sign for 6. In the projected form, second variation came within 10% of self-consistent runs for 56 of the 58 of those that had both."}, "notes": ["In the calculated order, spins are opposed in all of the Fe–Fe pairs at 2.94 Å and in none at 4.15 Å. The real crystal's pattern can be another.", "The anisotropy is for 0 K, and includes the dipolar energy. We haven't tested the orbital moments against measurements.", "The remaining notes are on the crystal's structure and ground state.", "r²SCAN can give a metal moments that are too large, or that the real one lacks, and can choose the wrong order."], "structure": {"cell": {"a": 2.937, "c": 5.739}, "sites": [["Fe", "1a", 0, 0, 0], ["Cu", "1b", 0, 0, 0.5], ["Al", "2h", 0.5, 0.5, 0.2339]], "relaxed_in": "r²SCAN", "starting_structure": "a calculated one from the Alexandria database"}, "values": {"anisotropy_constant_MJ_per_m3": 0.23, "anisotropy_energy_meV_per_magnetic_atom": 0.07, "easy_axis": "c", "direction_is_clear_of_the_k_point_error": true, "orbital_moments_μB": {"spins along c": {"Fe": 0.032}, "spins along a": {"Fe": 0.035}}}, "ground_state": {"method": "r²SCAN", "program": "dft", "energy_above_hull_meV_per_atom": 0, "magnetic_order": "antiferromagnetic"}, "notes_on_the_results": {"notes": ["Spin–orbit coupling is added to the collinear state by second variation. In r²SCAN the spin moments within atomic spheres are Fe ±1.32 μB.", "The easy axis is c. Spins at right angles to it, along a, cost 0.070 meV per magnetic atom more, so K = 0.225 MJ/m³, to within about 0.004 from the k-points and how they are summed.", "In meV per magnetic atom, the energy along a less that along c is made of +0.063 from spin–orbit coupling in second variation with smearing, +0.000 from removing the smearing and +0.006 from the dipolar fields between the atoms (without a sample's shape). Half the change in each element's spin–orbit energy is Fe +0.049, Cu +0.012, Al +0.001. That splits what two elements cause together equally between them, and would add up to the first part if second order were exact.", "Orbital moments are means over a site's atoms, projected on orthogonalised (Löwdin) atomic orbitals, in second variation, and positive where parallel to the atom's spin.", "The dipolar part is summed over the spin density of the run without spin–orbit coupling. It leaves out each atom's field on itself, taking an atom to be all the points that lie nearest to it.", "In its projected form, r²SCAN sees the spin density only along the direction that is being tested, so a tilt of the spins away from that direction has no exchange field.", "The finest k-mesh has 4,536 points. The directions' energies are summed on it by tetrahedra, which have no smearing but converge more slowly with the k-mesh. The density, the spin and orbital moments and the elements' shares have a Gaussian smearing of 0.1 eV. The PAW data and the cutoff, of 561 eV, are the defaults of the DFT code."]}, "run_times": {"this_property": ["r²SCAN single point (8 atoms, 567 k-points, spin-polarised): 10 s on 4 vCPUs (Intel Xeon).", "NumPy and SciPy, dipolar sum over the spin density: 2 s on 4 vCPUs (Intel Xeon).", "r²SCAN single point with force-theorem magnetic anisotropy, continued from the converged state (8 atoms, 567 k-points, 4,536-point k-mesh for the non-self-consistent bands, spin-polarised): 2.6 min on 4 vCPUs (Intel Xeon).", "Together these used 11 vCPU-minutes."]}}